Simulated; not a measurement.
{"formula": "Fe3C", "space_group": "Pnma", "property": "magnetic ground state among collinear orders", "method": {"name": "r²SCAN", "program": "dft", "known_error": "On metals of V to Ni other than oxides and halides in our tests, it told rightly whether a magnet has a net moment or is an antiferromagnet in 82 of 96, made strong magnets' net moments 14% too large on average, and gave moments to 13 of 22 that have no magnetic order. Its competing phases and elements may have used one too. Put on one zero, their energies agreed within 0.13 meV per atom in nine of ten, but about one magnetic run in fifty ended in another state."}, "notes": ["The moments are spins alone, and a site's is that within a sphere whose radius is about 0.4 of its atom's shortest bond.", "A label such as Fe1 counts that element's sites, in the structure's order.", "Moments that are too large can reverse the polarisation's sign, as they do in iron.", "A real form can lie above another if it is made at high pressure or temperature. DFT can also misrank two forms, as r²SCAN puts rutile above anatase, and hcp Co above bcc.", "r²SCAN puts the magnetic metals Cr, Fe and Co too low in energy beside many of their compounds, so one that has been made can seem unstable, most of all where that element is among its competing phases.", "In our tests r²SCAN made most magnetic metals' net moments too large, a few by over half. A weak moment can be several times too large, and even a large one may not be real."], "caution": "Some of these results are doubtful; see the notes after them.", "structure": {"cell": {"a": 5.172, "b": 6.53, "c": 4.559}, "sites": [["Fe", "4c", 0.0394, 0.25, 0.1654], ["Fe", "8d", 0.1748, 0.0618, 0.6631], ["C", "4c", 0.3738, 0.25, 0.9386]], "relaxed_in": "r²SCAN", "starting_structure": "a measured one from the Crystallography Open Database"}, "values": {"magnetic_order": "ferromagnetic", "kind_of_order_is_decided_in_this_method": true, "net_moment_μB_per_formula_unit": 6.98, "magnetisation_T": 2.11, "site_moments_μB": {"Fe1": 2.45, "Fe2": 2.33, "C": -0.17}, "spin_polarisation_at_fermi_level_percent": -42, "list_of_orders": [{"order": "parallel spins", "energy_meV_per_magnetic_atom": 0}, {"order": "spins opposed in none of the Fe1–Fe2 pairs at 2.45 Å, all of the Fe2–Fe2 pairs at 2.48 Å and all of the Fe1–Fe2 pairs at 2.51 Å", "energy_meV_per_magnetic_atom": 149}, {"order": "spins opposed in none of the Fe1–Fe2 pairs at 2.45 Å, all of the Fe2–Fe2 pairs at 2.48 Å and none of the Fe1–Fe2 pairs at 2.51 Å", "energy_meV_per_magnetic_atom": 167}, {"order": "spins opposed in all of the Fe1–Fe2 pairs at 2.45 Å, all of the Fe2–Fe2 pairs at 2.48 Å and none of the Fe1–Fe2 pairs at 2.51 Å", "energy_meV_per_magnetic_atom": 186}]}, "measured": ["The measured magnetic order is ferromagnetic (quoted by Biele et al., International Journal of Thermophysics, 2022).", "A real order can be non-collinear, or repeat over a longer distance than any of the few arrangements that are calculated.", "Measured: saturation magnetisation 1.5 T.", "Measured: saturation magnetisation 1.495 T.", "Measured: saturation moment per atom 1.2 μB (cementite, 291 K, average per Fe atom at 18 C)."], "ground_state": {"method": "r²SCAN", "program": "dft", "energy_above_hull_meV_per_atom": 157}, "notes_on_the_results": {"notes": ["By their coarse meshes of k-points, the list's energies can be several meV off.", "The polarisation is averaged over about 0.1 eV, and is negative since it favours the minority spin.", "In a separate calculation of its elastic constants at 0 K, a strain lowered the structure's energy, so it came out mechanically unstable. These values are for it undistorted.", "Another structure of this formula, one from the Materials Project in space group P6_322, lies 8 meV per atom below the crystal.", "This is the lowest state found from 16 collinear starts. The list's distances and energies, per Fe, are from rougher runs with fewer k-points, on the structure relaxed from parallel spins. With the two compared states relaxed and with the full k-points, the best other state lies 130 meV per Fe higher. The list leaves out further states, from +204 up."]}}